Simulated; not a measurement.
{"formula": "Cs4RbCuSb2", "space_group": "R-3m", "property": "refractive index and optical absorption", "method": {"name": "r²SCAN+rVV10 by independent particles, moved to HSE06's gap, without excitons, local fields, phonons or spin–orbit coupling", "program": "dft", "known_error": "In our tests on 54 crystals with direct gaps over 1.2 eV, it missed the refractive index measured below the gap by 3% on average, while Abbe numbers were about a quarter too high, and absorption near the edge was often only half the measured."}, "notes": ["If p, d or f levels of Sb form a band edge, spin–orbit coupling mixes them, which can brighten a weak or forbidden transition, though not one that parity forbids.", "The onsets share the error of HSE06's gap. In our tests on 80 compounds of Cu or Ag, HSE06 missed the measured gap by 0.35 eV on average, and was usually too narrow.", "The remaining notes are on the crystal's structure and ground state.", "Without spin–orbit coupling, a narrow gap in r²SCAN+rVV10 of a compound of Sb, Te, Hg or Tl can be too wide as well as too narrow."], "caution": "Some of these results are doubtful; see the notes after them.", "structure": {"cell": {"a": 6.371, "c": 29.098}, "sites": [["Cs", "6c", 0, 0, 0.1426], ["Cs", "6c", 0, 0, 0.2844], ["Rb", "3a", 0, 0, 0], ["Cu", "3b", 0, 0, 0.5], ["Sb", "6c", 0, 0, 0.4147]], "relaxed_in": "r²SCAN+rVV10", "starting_structure": "a calculated one from the Open Quantum Materials Database"}, "values": {"refractive_index_at_long_wavelengths": 2.57, "electronic_permittivity": 6.61, "refractive_index_at_589_nm": 3.7, "refractive_index_at_589_nm_by_polarisation": {"across c": 3.31, "along c": 4.37}, "birefringence_at_long_wavelengths": 0.267, "birefringence_at_589_nm": 1.062, "abbe_number": null, "onset_of_direct_absorption_at_1_per_μm_eV": 1.93, "onset_above_band_gap_eV": 0.54, "onset_of_direct_absorption_at_10_per_μm_eV": 2.07, "direct_absorption_at_589_nm_per_μm": 13, "efficiency_of_an_ideal_solar_cell_0.5_μm_thick_by_direct_absorption_percent": 17.3}, "ground_state": {"method": "r²SCAN+rVV10", "program": "dft", "energy_above_hull_meV_per_atom": 32, "magnetic_order": "none"}, "notes_on_the_results": {"notes": ["Every transition is moved up by 0.23 eV, which makes the least direct gap 1.75 eV, as in HSE06. The band gap in HSE06 is 1.38 eV, and without phonons nothing is absorbed between the two.", "The transition across r²SCAN+rVV10's least direct gap, at Γ, is forbidden or nearly so: its Kane energy 2|p|²/m is under 0.01 eV. The first transition at that point whose mean Kane energy is 1 eV or more lies 0.56 eV higher.", "The polarisations' onsets lie close together: their spread, from where one reaches 1 per μm to where all do, is 0.06 eV.", "Up to 9 eV, the mean ε₂, smoothed by 0.1 eV, has peaks of 7.4 at 2.3 eV and 11 at 3.7 eV.", "Light of 589 nm lies above the direct gap, so the index there is the real part of a complex one, which we haven't tested and which can change fast with the wavelength. The mean index doesn't rise from 656 nm to 486, where it is 3.28 and 3.07, so it has no Abbe number.", "Sunlight (AM1.5G) offers 33.5 mA/cm² above the band gap of 1.38 eV, of which a film 500 nm thick on a mirror, with no reflection at its front, absorbs 17.6 by direct transitions. With only the radiative loss of a perfect absorber with that gap, a film's efficiency would be 17.3%. With so indirect a gap a real film also absorbs with a phonon's help, as silicon does, and could be far more efficient.", "Spin–orbit coupling, which is left out, narrows the least direct gap by 0.15 eV, and may move the onsets by as much."]}, "run_times": {"this_property": ["HSE06 single point with band energies (8 atoms, 49 k-points, bands at 3 k-points): 33 s on 16 vCPUs (Intel Xeon).", "r²SCAN+rVV10 single point with independent-particle optics (8 atoms, 49 k-points, 104 bands, k·p interpolation between the k-points): 25 s on 4 vCPUs (AMD EPYC).", "r²SCAN+rVV10 single point with independent-particle optics (8 atoms, 49 k-points, 1 k-point for the optics, 19 empty bands): 17 s on 4 vCPUs (AMD EPYC).", "Together these used 12 vCPU-minutes."]}}